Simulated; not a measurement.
{"step": "Ru(acac)2(CO)2* → Ru(CH3C(O)CC(CH3)O)(acac)(CO)2* + H*", "abbreviations": {"acac": "acetylacetonate, C5H7O2"}, "face": "CsCl-type RuSi(110)", "about": "Part of a network of reactions for the thermal atomic layer deposition of RuSi on itself. The slab was cut from the crystal at rev-vdW-DF2's lattice (a = 2.931 Å), and is 6.3 Å thick, with its lowest 50% of atoms held and Ru and Si outermost. In rev-vdW-DF2 it had the lowest surface energy of 8 endings of 5 low-index faces that aren't polar, each in its smallest cell, at chemical potentials midway between those of the film's equilibria with its two neighbouring solids. In rev-vdW-DF2's tests of this slab with Cl, CO and an adatom, a finer k-mesh than the energies' moved an energy of adsorption by up to 0.03 eV (1.5%), a wider cell (where the site was the same) by 0.02 eV (1.1%), and more held layers by 0.04 eV (2.2%), where the percentages are of those energies' mean size. The film is taken to be this form of the crystal, though it may grow in another, or be amorphous.", "method": "Plane-wave PAW DFT in our DFT code. rev-vdW-DF2 made the structures and vibrations, from starts that learned potentials proposed, and r²SCAN+rVV10, optB88-vdW and RPBE are single points on those structures. optB88-vdW is close kin to rev-vdW-DF2, so their agreement shows little, and RPBE has no dispersion, so it binds large fragments too weakly. A star marks what is adsorbed. Each fragment is alone in its cell on a clean face, where a film that grows is crowded and rough. Energies are electronic, with no zero-point energy unless they say so. The slab is Ru56Si56, with its lowest 56 atoms held, in a cell of 1.70 nm² by 27.5 Å, with a dipole correction. Its k-mesh is 2×2 shifted for structures and 3×3 for energies, which are extrapolated from a Gaussian smearing of 0.2 eV. Each energy had a search for lower electronic states. rev-vdW-DF2's also tested for a magnet, and the other methods have spin only where it found one. Wavenumbers are with the slab held still, so by the reduced mass the stretch of a bond to one of its atoms is too low, by up to about half where that atom is much the lighter. Reactants and products are each at their lowest found, and apart, from runs that aren't among those timed here. For a metal complex that any cycle doses, a whole silane, H2, O2, O3 and N2O, that is only among the forms in which it lands from the gas. Free molecules and solids were relaxed in rev-vdW-DF2 too, in cells and meshes of their own, and each method has one cutoff for them and the slab. Atoms count as bonded within 1.22 times the sum of their covalent radii plus 0.1 Å, and hollows of different stacking aren't told apart.", "search": "The learned potential PET-MAD began 18 scans and 40 guesses with the bonds half made, and refined the lowest, which it also tried at 24 other places. Another learned potential climbed from 32 copies of the lowest tops. DFT tried 3 of the lowest paths, and a lower one may exist. Moves between sites and conformers are taken to be faster than the step. One calculator jumped between all these structures, which is the likely cause of any warning on its trajectory's energy.", "known_errors": ["Against 15 barriers of small molecules on Ru, Rh, Ir and NiAl, derived from measurements (three are those of functionals that match molecular beams, one of them RPBE), the mean absolute error was 0.41 eV (46% of the mean size) in rev-vdW-DF2, 0.50 (55%) in r²SCAN+rVV10, 0.35 (39%) in optB88-vdW and 0.16 (18%) in RPBE. On average rev-vdW-DF2 put the 7 from the gas 0.56 eV (77%) too low, the 5 splittings on the surface 0.29 eV (31%) too low and the 3 recombinations 0.28 eV (22%) too high. In rev-vdW-DF2, 29 differences between them of over 0.2 eV (0.87 on average) were 58% off, and 86% had the right sign. So rev-vdW-DF2 missed our pass mark (0.2 eV and 25%, with differences under 50% off and 85% right in sign). RPBE met it. Trends between faces are barely tested. No measured case had a halogen, a precursor or a large ligand, or was on Mo or a silicide.", "In all 26 whole reactions that were checked against tabulated enthalpies (of metal halides, carbonyls and RuO₄), all four methods put the way from the gaseous precursor to the film too far uphill, by a mean 1.6 to 1.9 eV a molecule (47% to 57% of the mean size). Their spread doesn't show this error, and how it's shared among the steps is unknown.", "A random 162 steps were searched again on PET-MAD alone, about three times as hard and from another seed. In rev-vdW-DF2 its top was over 0.1 eV lower (about 14% of a typical barrier) in 24, and that much higher in 11. Only 10 of the lower ones were converged saddles that lead to the products, and those were at most 0.5 eV lower.", "As a test of the program alone, VASP made r²SCAN+rVV10 single points on the same structures for 1099 steps of smaller fragments without spin. Its barriers differed from our DFT code's by a mean 0.004 eV (0.6% of their mean size), and by at most 0.03."], "outcome": "The top is a saddle that was converged on DFT's forces, with a negative curvature along its mode. DFT relaxations from its two sides gave the structures before and after it. Those could stop at 0.05 eV/Å, so either may be a shelf and no true minimum.", "top_above_the_reactants_eV": {"rev-vdW-DF2": 1.07, "r²SCAN+rVV10": 1.01, "optB88-vdW": 1.13, "RPBE": 1.42, "range": "0.41 eV, 35% of their mean size (0.12 eV without RPBE)"}, "top_above_the_free_molecule_eV": {"rev-vdW-DF2": -0.02, "r²SCAN+rVV10": -0.26, "optB88-vdW": 0.0, "RPBE": 3.27, "range": "3.53 eV, 398% of their mean size (0.26 eV without RPBE)", "signs": "differ, but only by RPBE's"}, "reaction_energy_eV": {"rev-vdW-DF2": -0.63, "r²SCAN+rVV10": -0.7, "optB88-vdW": -0.66, "RPBE": -0.37, "range": "0.33 eV, 56% of their mean size (0.07 eV without RPBE)", "signs": "agree"}, "rates": {"about": "By transition-state theory, at kT/h over the highest in free energy of the top and the two sides, with no tunnelling, diffusion or count of equivalent paths. Where two fragments meet, a constant is per site, and is to be multiplied by both coverages. The adsorbate's atoms vibrate harmonically on a rigid slab, with imaginary modes and those under 50 cm⁻¹ raised to that, which understates the entropy of what is loosely bound.", "°C": [200, 300, 400], "forward": {"rev-vdW-DF2_zero_point_change_to_the_top_eV": -0.17, "rev-vdW-DF2_prefactor_over_the_top_at_300_°C_per_s": "8.7e+12", "log10_rate_constant_per_s": {"rev-vdW-DF2": [3.3, 5.0, 6.3], "r²SCAN+rVV10": [3.9, 5.6, 6.7], "optB88-vdW": [2.7, 4.5, 5.8], "RPBE": [-0.4, 2.0, 3.6], "range": [4.3, 3.6, 3.1], "range_without_RPBE": [1.2, 1.1, 0.9]}}, "backward": {"rev-vdW-DF2_zero_point_change_to_the_top_eV": 0.06, "rev-vdW-DF2_prefactor_over_the_top_at_300_°C_per_s": "3.8e+11", "log10_rate_constant_per_s": {"rev-vdW-DF2": [-7.0, -3.8, -1.6], "r²SCAN+rVV10": [-7.1, -4.0, -1.7], "optB88-vdW": [-7.9, -4.6, -2.3], "RPBE": [-7.9, -4.6, -2.3], "range": [0.9, 0.8, 0.7], "range_without_RPBE": [0.9, 0.8, 0.7]}}, "from_the_gas": {"about": "Of an ideal gas that is trapped at every collision, and then either leaves or takes this step, on 15 sites a nm².", "collisions_per_site_and_s_at_10_Pa": [4300.0, 3900.0, 3600.0], "log10_chance_per_collision": {"rev-vdW-DF2": [-7.4, -7.6, -7.7], "r²SCAN+rVV10": [-4.8, -5.5, -5.9], "optB88-vdW": [-7.6, -7.8, -7.9], "RPBE": [-42.4, -36.5, -32.3], "range": [37.6, 31.0, 26.4], "range_without_RPBE": [2.8, 2.3, 2.0]}}}, "in_rev-vdW-DF2": {"apart": {"Ru(acac)2(CO)2*": "Ru to 1 Ru; C to 1 Ru (×3); O to 1 Si; O to 1 Ru", "Ru(CH3C(O)CC(CH3)O)(acac)(CO)2*": "Ru to 2 Ru and 1 Si; O to 1 Si; C to 1 Ru and 1 Si; O to 1 Ru; C to 1 Ru (×2)", "H*": "H to 1 Ru"}, "along_the_path": {"before": {"eV_against_the_top_on_the_structures_mesh": -0.49, "parting_C22–H23_Å": 1.13, "bonded": "Ru to 1 Ru; C to 1 Ru (×2); O to 1 Si; C to 1 Si; O to 1 Ru"}, "top": {"eV_against_the_top_on_the_structures_mesh": 0.0, "parting_C22–H23_Å": 1.67, "bonded": "Ru to 1 Ru; C to 1 Ru (×2); O to 1 Si; C to 1 Ru and 1 Si; H to 1 Ru; O to 1 Ru"}, "after": {"eV_against_the_top_on_the_structures_mesh": -0.27, "parting_C22–H23_Å": 2.5, "bonded": "Ru to 1 Ru; C to 1 Ru (×2); O to 1 Si; C to 1 Ru and 1 Si; H to 1 Ru; O to 1 Ru"}}, "at_the_top": {"bonds_to_the_slab_Å": {"Ru1–Ru(s)": [2.99], "C20–Ru(s)": [2.11], "O21–Si(s)": [1.77], "C22–Si(s)": [1.93], "C22–Ru(s)": [2.35], "H23–Ru(s)": [1.65], "C30–Ru(s)": [1.96], "O31–Ru(s)": [2.39]}, "own_bonds_Å": {"C2–C6": 1.5, "Ru1–O7": 2.12, "C6–O7": 1.31, "C6–C8": 1.4, "C8–C10": 1.41, "C10–C11": 1.5, "Ru1–O15": 2.06, "C10–O15": 1.27, "C16–C20": 1.52, "Ru1–O21": 2.09, "C20–O21": 1.5, "C20–C22": 1.53, "C22–C24": 1.47, "C24–C25": 1.49, "Ru1–O29": 2.1, "C24–O29": 1.27, "Ru1–C30": 2.06, "C30–O31": 1.22, "Ru1–C32": 1.86, "C32–O33": 1.16}, "bader_charge_e": -1.79, "bader_charges_e": {"Ru1": 1.25, "C2": -0.0, "C6": 0.69, "O7": -1.09, "C8": -0.04, "C10": 0.77, "C11": 0.02, "O15": -1.07, "C16": 0.03, "C20": 0.22, "O21": -1.24, "C22": -0.71, "C24": 0.81, "C25": 0.0, "O29": -1.05, "C30": 0.6, "O31": -1.12, "C32": 0.96, "O33": -1.11}, "work_function_eV": {"clean": 5.13, "with_it": 4.26}, "d_band_centre_of_the_bonded_atoms_when_clean_eV": -1.32, "largest_move_of_a_slab_atom_Å": 0.36, "wavenumbers_cm-1": "816i 32 49 52 60 66 76 82 92 105 116 129 138 155 180 190 199 206 224 234 237 256 262 277 284 292 312 325 337 395 398 426 437 472 475 495 512 534 548 561 568 595 614 634 644 649 660 665 707 738 781 825 908 917 941 971 997 999 1005 1013 1015 1018 1063 1109 1190 1224 1252 1329 1330 1346 1347 1359 1380 1401 1408 1416 1420 1422 1428 1437 1468 1507 1536 1547 1861 1989 2817 2914 2925 2955 2973 2994 2995 3013 3015 3042 3055 3058 3111", "structure_Å": "Ru1 0.00 0.00 2.91; C2 -4.21 -1.15 3.10; H3 -4.43 -1.88 2.30; H4 -4.54 -0.16 2.74; H5 -4.78 -1.43 3.99; C6 -2.73 -1.13 3.37; O7 -1.99 -0.54 2.46; C8 -2.29 -1.75 4.53; H9 -3.06 -2.23 5.14; C10 -0.97 -1.91 4.98; C11 -0.67 -2.82 6.15; H12 0.06 -3.58 5.83; H13 -0.20 -2.24 6.95; H14 -1.57 -3.31 6.53; O15 0.06 -1.34 4.48; C16 2.41 -2.84 2.92; H17 1.80 -3.76 2.90; H18 2.21 -2.32 3.87; H19 3.47 -3.13 2.89; C20 2.08 -1.97 1.72; O21 0.62 -1.65 1.79; C22 2.91 -0.70 1.57; H23 4.46 -1.31 1.60; C24 3.02 0.08 2.81; C25 4.27 0.71 3.31; H26 5.16 0.10 3.10; H27 4.42 1.67 2.77; H28 4.18 0.94 4.38; O29 1.99 0.23 3.55; C30 0.68 1.58 1.79; O31 1.52 2.41 2.09; C32 -0.64 1.37 3.99; O33 -1.06 2.21 4.66; Ru(s) -0.12 1.01 0.10; Ru(s) 2.39 -2.84 -0.18; Si(s) 0.01 -1.90 0.14; Si(s) 2.31 0.11 -0.07; Ru(s) 4.62 -0.99 -0.02; Ru(s) 2.32 2.55 -0.16"}}, "notes": ["Ru(acac)2(CO)2* is taken as it lands from the gas, with no full bond from its Ru to the slab. A form with one may be much lower, and may be the one in which it lands on another face.", "Whatever has over nine atoms other than H is in a wider cell than the rest. Each energy is taken against its own cell's clean slab.", "In RPBE the reactant lies above the free molecule at this structure, so that method's rates here mean little."], "run_times": ["a search for a fragment's poses with the learned potential PET-MAD (145 atoms): 1,781 s on 16 vCPUs (Intel Xeon).", "a search for a step's saddles with the learned potential PET-MAD (145 atoms): 1,761 s on 16 vCPUs (AMD EPYC).", "rev-vdW-DF2 search for a saddle and its ends in our DFT code, with the learned potential PET-MAD choosing the steps, 2 runs (145 atoms): 1,694 to 6,124 s each on 16 vCPUs (Intel Xeon).", "rev-vdW-DF2 relaxation of a slab in our DFT code (112 atoms): 51 s on 16 vCPUs (AMD EPYC).", "rev-vdW-DF2 single point on a slab in our DFT code, with a search for lower electronic states, 3 runs (112 to 145 atoms): 35 to 1,690 s each on 16 vCPUs (AMD EPYC, Intel Xeon).", "r²SCAN+rVV10 single point on a slab in our DFT code, with a search for lower electronic states, 2 runs (112 to 145 atoms): 280 to 306 s each on 16 vCPUs (AMD EPYC).", "optB88-vdW single point on a slab in our DFT code, with a search for lower electronic states, 2 runs (112 to 145 atoms): 97 to 170 s each on 16 vCPUs (AMD EPYC).", "RPBE single point on a slab in our DFT code, with a search for lower electronic states, 2 runs (112 to 145 atoms): 56 to 71 s each on 16 vCPUs (AMD EPYC).", "searches for saddles and their ends with a learned potential, and not DFT (145 atoms): 26 s on one shared H100.", "rev-vdW-DF2 force constants of an adsorbate by finite differences in our DFT code, 6 runs (145 atoms): 1,174 to 3,885 s each on 16 vCPUs (AMD EPYC, Intel Xeon)."]}